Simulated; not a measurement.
{"formula": "C12H8Cl2CoN4S2", "space_group": "P-1", "property": "surface energy and band edges", "of": {"face": "(1 1 0)", "termination": "half a plane of H, with H at 0.65 Å beneath it as cut"}, "method": {"name": "r²SCAN+rVV10 on a slab, with HSE06 for the band edges that are marked so", "program": "dft", "known_error": "Magnets with a gap are untested, and on ten faces of other crystals ionisation energies were on average 0.8 eV too low in r²SCAN and 0.4 eV off in HSE06, and up to 1.7 and 1.1 too low."}, "notes": ["The slab was started in the crystal's magnetic order, and no other was tried at the face.", "Layers, chains or molecules can stay where they began, with forces under the limit, so the outer atoms' moves are unsure.", "The moments are sizes, for each element's outermost atoms, however deep those lie. Each is within a sphere whose radius is about 0.4 of its atom's shortest bond, so a change in that bond at the face changes the value by that alone.", "The cut leaves half of one plane on each side, and a face that ends in a whole plane can have very different values.", "The cut breaks no bond between nearest neighbours.", "The slab's atoms weren't shaken in DFT, so any distortion that orders the orbitals at the face may have been missed. In our tests with a U on six faces whose ions have a choice of orbitals, shaking lowered two surface energies, by 12 and 23%.", "The slab is bare and stoichiometric. A learned potential (PET-OMat) chose its cut, and r²SCAN+rVV10 relaxed it from the crystal's own positions, with its middle held. A reconstruction may have been missed.", "The remaining notes are on the crystal's structure and ground state.", "Without a U, the gap in r²SCAN+rVV10 of a compound with moments on an open d shell can be several times too narrow.", "r²SCAN+rVV10 can choose the wrong magnetic order, or give one to a crystal that really has none."], "caution": "The crystal's structure or ground state is in some doubt; see the notes after the results.", "values": {"surface_energy_J_per_m2": 0.13, "ionisation_energy_eV": 4.75, "electron_affinity_eV": 3.78, "ionisation_energy_hse06_eV": 5.58, "electron_affinity_hse06_eV": 2.77, "gap_at_face_eV": 0.97, "tensile_surface_stress_averaged_over_directions_N_per_m": 0.0, "outer_atoms_move_out_from_slab_middle_A": {"H": 0.02}, "moment_within_spheres_of_topmost_atoms_μB": {"Co": {"least": 0.8, "greatest": 2.45}}, "their_moment_within_spheres_in_the_crystal_μB": {"Co": {"least": 0.8, "greatest": 2.45}}}, "structure": {"cell": {"a": 7.983, "b": 9.184, "c": 10.438, "alpha": 72.77, "beta": 83.65, "gamma": 81.29}, "sites": [["Co", "1a", 0, 0, 0], ["Co", "1e", 0.5, 0.5, 0], ["C", "2i", 0.0121, 0.8648, 0.7622], ["C", "2i", 0.0355, 0.1608, 0.3521], ["C", "2i", 0.1121, 0.6454, 0.0971], ["C", "2i", 0.1932, 0.0921, 0.3969], ["C", "2i", 0.2364, 0.979, 0.217], ["C", "2i", 0.2412, 0.4274, 0.6978], ["C", "2i", 0.2853, 0.5419, 0.5838], ["C", "2i", 0.2979, 1.0019, 0.3275], ["C", "2i", 0.3075, 0.4188, 0.8175], ["C", "2i", 0.3932, 0.6429, 0.5931], ["C", "2i", 0.396, 0.8436, 0.9294], ["C", "2i", 0.4532, 0.6261, 0.7164], ["N", "2i", 0.0542, 0.7746, 0.0808], ["N", "2i", 0.0845, 0.0444, 0.1719], ["N", "2i", 0.4118, 0.516, 0.8279], ["N", "2i", 0.4554, 0.7144, 0.9624], ["H", "2i", 0.0469, 0.7667, 0.5963], ["H", "2i", 0.1329, 0.8111, 0.8028], ["H", "2i", 0.1561, 0.3471, 0.6958], ["H", "2i", 0.2751, 0.3319, 0.9088], ["H", "2i", 0.3124, 0.9064, 0.1619], ["H", "2i", 0.4244, 0.952, 0.3566], ["H", "2i", 0.4319, 0.7322, 0.5061], ["H", "2i", 0.4616, 0.2981, 0.273], ["S", "2i", 0.1914, 0.4672, 0.1208], ["S", "2i", 0.309, 0.0219, 0.8857], ["Cl", "2i", 0.2074, 0.5612, 0.4313], ["Cl", "2i", 0.2581, 0.1163, 0.541]], "relaxed_in": "r²SCAN+rVV10", "starting_structure": "a measured one from the Crystallography Open Database", "slab": {"atoms": 174, "thickness_A": 18.7, "surface_cell": {"a": 10.44, "b": 11.22, "gamma": 99.4}}}, "ground_state": {"method": "r²SCAN+rVV10", "program": "dft", "energy_above_hull_meV_per_atom": 341, "magnetic_order": "ferrimagnetic", "kind_of_order_is_decided_in_this_method": false}, "notes_on_the_results": {"notes": ["The remaining notes are on the crystal's structure and ground state.", "Its volume ends 6% smaller than in the measured structure from which it began. The calculation leaves out thermal and zero-point expansion.", "An atom of Co has a shortest bond of 1.88 Å, against 2.05 in the starting structure. So it may have ended in a lower spin state than the real crystal's, and then the structure, moments and gap aren't the real one's.", "The magnetic order is undecided, since the lowest states are too close to rank with confidence."]}, "run_times": {"this_property": ["The learned potential PET-OMat, first guess at the structure, which DFT may not use (58 atoms): 30 s on 4 vCPUs (Intel Xeon).", "The learned potential PET-OMat, screening and relaxations of candidate slabs, 6 runs: from 7 s (at most 96 atoms) to 25 min (at most 200 atoms, 13 faces) on 16 vCPUs, summing to 38 min.", "r²SCAN+rVV10 relaxation in a fixed cell, 6 runs (spin-polarised, cell with vacuum): from 5.5 min (116 atoms, 6 k-points, 6 steps) to 25 min (174 atoms, 9 k-points, 14 steps) on 16 vCPUs (Intel Xeon), summing to 75 min.", "r²SCAN+rVV10 single point, 13 runs (spin-polarised): from 79 s (58 atoms, 54 k-points) to 16 min (174 atoms, 12 k-points, cell with vacuum) on 16 vCPUs (Intel Xeon), summing to 80 min.", "r²SCAN+rVV10 single point with band energies, 5 runs (spin-polarised): from 58 s (58 atoms, 12 k-points, bands at 1 k-point) to 23 min (174 atoms, 12 k-points, bands at 14 k-points, cell with vacuum) on 16 vCPUs (Intel Xeon), summing to 50 min.", "HSE06 single point with band energies (58 atoms, 12 k-points, bands at 2 k-points, spin-polarised): 2.0 min on 32 vCPUs (AMD EPYC).", "HSE06 single point, 3 runs (116 atoms, spin-polarised, cell with vacuum): from 17 min (4 k-points) to 28 min (6 k-points) on 16 vCPUs (Intel Xeon), summing to 72 min.", "Together these used 85 vCPU-hours.", "These runs were for 3 cuts of its faces together."]}}